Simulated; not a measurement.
{"formula": "Lu2NiTiO6", "space_group": "R-3", "property": "effective masses", "method": {"name": "r²SCAN+U without spin–orbit coupling or phonons, as the bare bands' conductivity masses, averaged over each edge's carriers at 300 K", "program": "The DFT code and BoltzTraP2 26.3.1"}, "notes": ["A carrier's mass is the harmonic mean over directions.", "The distance to the next band is the least at one k-point, among the states within 0.1 eV of the edge.", "The masses are averaged over magnetic domains.", "r²SCAN puts lutetium's filled 4f level too high, so it may form the valence top here or mix into it, where a real crystal's doesn't.", "The moments are held in their order, which a real crystal may have lost at 300 K. Another order, even of nearly the same energy, can halve or double a heavy mass.", "These masses can depend strongly on the U, and with the same U two codes differed by a quarter in one of our tests. Real carriers in such a crystal may hop as small polarons, which are left out.", "The remaining notes are on the crystal's structure and ground state.", "In our tests on oxides of divalent Mn or Ni, the gap in r²SCAN with a U was mostly too narrow, by up to 1.8 eV.", "r²SCAN+U can choose the wrong magnetic order, or give one to a crystal that really has none."], "caution": "Some of these results are doubtful; see the notes after them.", "structure": {"cell": {"a": 5.434, "c": 13.355}, "sites": [["Lu", "6c", 0, 0, 0.2749], ["Ni", "3a", 0, 0, 0], ["Ti", "3b", 0, 0, 0.5], ["O", "18f", 0.0253, 0.4058, 0.2544]], "relaxed_in": "r²SCAN+U (U = 2.4 eV on Ni and 1.4 eV on Ti)", "starting_structure": "a calculated one from the Alexandria database"}, "values": {"electron_mass_mₑ": 5.2, "electron_masses_by_direction_mₑ": {"in the ab plane": 6.9, "along c": 3.5}, "electron_density_of_states_mass_mₑ": 9.5, "effective_density_of_conduction_states_at_300_K_per_cm3": 7.4e+20, "distance_to_the_next_conduction_band_of_its_spin_eV": 0.01, "hole_mass_mₑ": 2.6, "hole_masses_by_direction_mₑ": {"in the ab plane": 2.6, "along c": 2.5}, "hole_density_of_states_mass_mₑ": 2.7, "effective_density_of_valence_states_at_300_K_per_cm3": 1.1e+20, "distance_to_the_next_valence_band_of_its_spin_eV": 0.12}, "ground_state": {"method": "r²SCAN+U", "program": "dft", "energy_above_hull_meV_per_atom": 92, "magnetic_order": "antiferromagnetic"}, "notes_on_the_results": {"notes": ["The magnetic cell is twice as large as the crystal's primitive cell. That folds the bands, so the next band can be the same one, brought from another wavevector."], "on_the_method": {"known_error": "We have no test on magnets or on bands as narrow as its electrons', whose masses depend strongly on the functional and the U, and whose real carriers often hop as small polarons."}}, "run_times": {"this_property": ["r²SCAN+U single point with band energies, 8 runs (20 atoms, 200 k-points, spin-polarised): from 35 s (bands at 132 k-points) to 2.5 min (bands at 160 k-points) on 16 vCPUs, summing to 11 min.", "BoltzTraP2, band interpolation and Boltzmann transport (20 atoms, 18 bands, 644 irreducible k-points): 17 s on 4 vCPUs (Intel Xeon).", "Together these used 3.0 vCPU-hours."]}}